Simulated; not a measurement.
{"formula": "SrPd2Al5", "space_group": "Immm", "property": "optical response and colour of a metal", "method": {"name": "r²SCAN", "program": "dft", "known_error": "In our tests on 21 metals, its reflectance near 633 nm missed the measured one by 4 percentage points in the median, but by 19 to 28 in copper, TiN and AuAl₂, and in an earlier test by 38 in VN."}, "notes": ["The spectrum is that of independent particles, without local fields or spin–orbit coupling. The free electrons' damping isn't calculated, but taken as 0.1 eV. The transitions between bands are smeared by 0.1 eV, and their lifetimes, which would smooth peaks and dips, are left out.", "A reflectance is a flat surface's at normal incidence, and the colour is that of its mirror reflection in daylight. They and ε are means over polarisations. The film is free-standing and has that mean ε, and the sunlight is AM1.5G. The sphere is far smaller than the wavelength, and a value for a range is a mean over photon energy. The dip is the lowest clear local minimum from 390 to 750 nm, and its place is only rough.", "The lowest plasmon is taken as the first energy at which ε₁ rises through zero with an ε₂ under 2, or under 5 if that zero is sharp. The strongest peak of energy loss can lie far higher. Over 8 eV ε₁ often grazes zero, so the plasmon can be many eV wide, and another zero could have counted. Its energy hasn't been tested against measurement."], "structure": {"cell": {"a": 4.11, "b": 7.346, "c": 10.009}, "sites": [["Sr", "2a", 0, 0, 0], ["Pd", "4j", 0.5, 0, 0.2612], ["Al", "2d", 0.5, 0, 0.5], ["Al", "8l", 0, 0.1876, 0.346]], "relaxed_in": "r²SCAN", "starting_structure": "a calculated one from the Open Quantum Materials Database"}, "values": {"unscreened_plasma_energy_of_free_electrons_eV": 5.1, "least_unscreened_plasma_energy_over_polarisations_eV": 4.58, "polarisation_of_plasmon_and_onset": "along a", "lowest_plasmon_eV": 14.21, "interband_onset_eV": null, "reflectance_percent": {"450 nm": 57, "550 nm": 53, "633 nm": 56, "650 nm": 56}, "permittivity_at_633_nm": {"ε1": -3.6, "ε2": 17}, "dip_in_reflectance": {"wavelength_nm": 570, "reflectance_percent": 52}, "interband_ε2": {"0.5 eV": 52, "0.75 eV": 40, "1 eV": 36, "1.25 eV": 29, "1.5 eV": 19, "2 eV": 16, "3 eV": 12, "5 eV": 5.4}, "plasmonic_quality_−ε1/ε2_at_633_nm": 0.21, "colour_CIELAB": {"L*": 78, "a*": 1, "b*": -3, "C*": 3}, "sunlight_absorbed_by_an_opaque_piece_percent": 37, "daylight_through_a_10_nm_film_percent": 25, "width_of_hyperbolic_range_eV": 0.0, "absorption_of_a_small_sphere_in_water_um2_per_um3": {"400 to 700 nm": 17, "700 to 1350 nm": 5.4}, "mean_interband_ε2_from_800_to_2500_nm": 34}, "ground_state": {"method": "r²SCAN", "program": "dft", "energy_above_hull_meV_per_atom": 0, "magnetic_order": "none"}, "notes_on_the_results": {"notes": ["The free electrons' plasma energy is 5.10 eV (5.7 along a, 4.6 along b and 5.0 along c). The plasmon is given for light polarised along a, where the crystal conducts best. That polarisation's ε₁ first rises through zero at 2.29 eV, but with an ε₂ of 14 that is too damped to count as a plasmon. The lowest zero that is sharp, or has little loss, is the plasmon at 14.21 eV.", "For light polarised along a, the ε₂ of the transitions between bands is already over 1 at 0.3 eV, the lowest energy that is looked at, so no onset is given. A clear window, in which it stays under 1 just above the plasmon, is looked for only where the plasmon lies under 5 eV.", "The absorption of a small sphere of it in water has no strong, clear peak between 0.5 and 5 eV, but rises to 97 μm² per μm³ by 5 eV. The sphere's plasmon needs ε₁ near −3.5 and a small ε₂.", "From 2.29 eV to 2.44 eV, ε₁ is negative for one polarisation and positive for another, and that is the widest of several such stretches. But to count as hyperbolic it has to be larger in size than ε₂ in both, and no such range is 0.05 eV wide. Within that stretch it comes nearest at 2.36 eV, where ε is 1.1 + 16i along a, −3.3 + 19i along b and −5.6 + 21i along c."]}, "run_times": {"this_property": ["r²SCAN single point with independent-particle optics (8 atoms, 432 k-points, 60 empty bands, k·p interpolation between the k-points): 7.6 min on 4 vCPUs (AMD EPYC)."]}}